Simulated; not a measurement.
{"formula": "Nb3Ru4Sn", "space_group": "Pmma", "property": "magnetic ground state among collinear orders", "method": {"name": "r²SCAN", "program": "dft", "known_error": "On metals with no moment on V to Ni or in an f shell in our tests, it told rightly whether a magnet has a net moment or is an antiferromagnet in 4 of 7, gave moments to 7 of 18 that have no magnetic order, and made weak magnets' moments several times too large. Its competing phases and elements may have used any of our builds. Put on one zero, their energies agreed within 0.13 meV per atom in nine of ten, but about one magnetic run in fifty ended in another state."}, "notes": ["The moments are spins alone, and a site's is that within a sphere whose radius is about 0.4 of its atom's shortest bond.", "A label such as Ru1 counts that element's sites, in the structure's order.", "The values with spin–orbit coupling rest on a further run, with no atom moved and the spins started along c. All the others leave it out.", "The polarisation is averaged over about 0.1 eV."], "caution": "Some of these results are doubtful; see the notes after them.", "structure": {"cell": {"a": 9.035, "b": 6.149, "c": 4.586}, "sites": [["Nb", "2a", 0, 0, 0], ["Nb", "2e", 0.25, 0, 0.4571], ["Nb", "2f", 0.25, 0.5, 0.4577], ["Ru", "4h", 0, 0.2447, 0.5], ["Ru", "4k", 0.25, 0.2496, 0.9393], ["Sn", "2b", 0, 0.5, 0]], "relaxed_in": "r²SCAN", "starting_structure": "a calculated one from the Alexandria database"}, "values": {"magnetic_order": "ferromagnetic", "kind_of_order_is_decided_in_this_method": false, "net_moment_μB_per_formula_unit": 0.76, "magnetisation_T": 0.07, "site_moments_μB": {"Ru1": 0.21, "Ru2": 0.14}, "spin_polarisation_at_fermi_level_percent": 13, "with_spin_orbit": {"sizes_of_spin_moments_μB": {"Ru": 0.15}, "net_spin_moment_μB_per_formula_unit": 0.63}, "without_it_on_the_same_k_points": {"sizes_of_spin_moments_μB": {"Ru": 0.16}, "net_spin_moment_μB_per_formula_unit": 0.65}, "list_of_orders": [{"order": "parallel spins", "energy_meV_per_magnetic_atom": 0}, {"order": "no moments", "energy_meV_per_magnetic_atom": 1.4}]}, "ground_state": {"method": "r²SCAN", "program": "dft", "energy_above_hull_meV_per_atom": 81}, "notes_on_the_results": {"notes": ["A second start reached a lower form with another magnetic state, so the kind of order isn't decided.", "By their coarse meshes of k-points, the list's energies can be several meV off.", "Started from a learned potential's guess instead, DFT relaxes the crystal into another form, with space group P4/mmm and 15.88 Å³ per atom, which is 18 meV per atom lower, and which the energy above the hull doesn't count. That form has no moments.", "The magnetic order is undecided, since the lowest states are too close to rank with confidence. One of them has no moments, and the values are for another. DFT often gives a metal weak moments that the real one lacks, so this one's may not be real.", "This is the lowest state found from seven collinear starts. The list's distances and energies, per Ru, are from rougher runs with fewer k-points, on the structure relaxed from parallel spins. With the two compared states relaxed and with the full k-points, the best other state lies 1.8 meV per Ru higher."]}}